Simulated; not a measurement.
{"formula": "Sc3CrO6", "space_group": "R-3", "property": "magnetic ground state among collinear orders", "method": {"name": "r²SCAN+U (U = 1 eV on Cr)", "program": "dft", "known_error": "On oxides and halides with a U in our tests, it told rightly whether a magnet has a net moment or is an antiferromagnet in 158 of 184, missed measured ordered moments by 0.3 μB on average, and gave an order to 10 of 11 that really have none. Its competing phases and elements may have used one too. Put on one zero, their energies agreed within 0.13 meV per atom in nine of ten, but about one magnetic run in fifty ended in another state."}, "notes": ["The moments are spins alone, and a site's is that within a sphere whose radius is about 0.4 of its atom's shortest bond.", "A label such as Cr1 counts that element's sites, in the structure's order.", "In our tests on oxides, the gap in r²SCAN with a U missed measured ones by 0.5 eV on average, and was about as often too wide as too narrow."], "caution": "Some of these results are doubtful; see the notes after them.", "structure": {"cell": {"a": 8.773, "c": 10.225}, "sites": [["Sc", "18f", 0.0426, 0.2673, 0.2051], ["Cr", "3a", 0, 0, 0], ["Cr", "3b", 0, 0, 0.5], ["O", "18f", 0.0247, 0.2087, 0.4009], ["O", "18f", 0.0274, 0.1867, 0.8784]], "relaxed_in": "r²SCAN+U (U = 1 eV on Cr)", "starting_structure": "a calculated one from the Alexandria database"}, "values": {"magnetic_order": "ferromagnetic", "kind_of_order_is_decided_in_this_method": false, "net_moment_μB_per_formula_unit": 3.0, "magnetisation_T": 0.31, "site_moments_μB": {"Cr1": 2.4, "Cr2": 2.46}, "list_of_orders": [{"order": "spins opposed in half of the Cr1–Cr2 pairs at 5.11 Å, half at 5.34 Å and all of the Cr2–Cr2 pairs at 6.11 Å", "energy_meV_per_magnetic_atom": -0.2}, {"order": "spins opposed in none of the Cr1–Cr2 pairs at 5.11 Å, 2/3 at 5.34 Å and 2/3 of the Cr2–Cr2 pairs at 6.11 Å", "energy_meV_per_magnetic_atom": -0.1}, {"order": "spins opposed in all of the Cr1–Cr2 pairs at 5.11 Å, 1/3 at 5.34 Å and 2/3 of the Cr2–Cr2 pairs at 6.11 Å", "energy_meV_per_magnetic_atom": -0.1}, {"order": "parallel spins", "energy_meV_per_magnetic_atom": 0}]}, "ground_state": {"method": "r²SCAN+U", "program": "dft", "energy_above_hull_meV_per_atom": 0}, "notes_on_the_results": {"notes": ["By their coarse meshes of k-points, the list's energies can be several meV off.", "The lowest orders that were compared lie within 1 meV per magnetic atom of each other, so in this method the crystal would order only below about 10 K, if at all, unless other pairs of spins couple more strongly.", "The magnetic order is undecided, since the lowest states are too close to rank with confidence. One of them has opposed spins and no net moment, and the values are for another.", "No state is clearly lower than this one, of those found from eight collinear starts. The list's distances and energies, per Cr, are from rougher runs with fewer k-points, on the structure relaxed from parallel spins. With the full k-points, and relaxed only where that promised a gain, the best other state lies 0.2 meV per Cr lower. That is so slight that parallel spins are shown by convention. The gap depends on the order: in r²SCAN+U and on the same k-points, another state, with opposed spins and no net moment, has a gap that is 0.24 eV wider. The list leaves out further states, from 0.0 up."]}}